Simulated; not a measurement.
{"formula": "Sr2PbMnCl8", "space_group": "P2/m", "property": "effective masses", "method": {"name": "r²SCAN+U+rVV10 without spin–orbit coupling or phonons, as the bare bands' conductivity masses, averaged over each edge's carriers at 300 K", "program": "The DFT code and BoltzTraP2 26.3.1"}, "notes": ["A carrier's mass is the harmonic mean over directions.", "The distance to the next band is the least at one k-point, among the states within 0.1 eV of the edge.", "Spin–orbit coupling on its heavy atoms can change the masses markedly.", "The moments are held in their order, which a real crystal may have lost at 300 K. Another order, even of nearly the same energy, can halve or double a heavy mass.", "These masses can depend strongly on the U, and with the same U two codes differed by a quarter in one of our tests. Real carriers in such a crystal may hop as small polarons, which are left out.", "The remaining notes are on the crystal's structure and ground state.", "In our tests on five chlorides and bromides, the gap in r²SCAN with a U was up to 1.5 eV too narrow.", "With spin–orbit coupling a gap in r²SCAN+U+rVV10 is usually too narrow, so it needn't be nearer the real one than the gap without.", "r²SCAN+U+rVV10 can choose the wrong magnetic order, or give one to a crystal that really has none."], "caution": "Some of these results are doubtful; see the notes after them.", "values": {"electron_mass_mₑ": 1.4, "electron_masses_by_direction_mₑ": {"along b": 0.77, "at 5° from c": 1.3, "at 5° from the normal to the bc plane": 7.6}, "electron_density_of_states_mass_mₑ": 1.8, "effective_density_of_conduction_states_at_300_K_per_cm3": 6.2e+19, "distance_to_the_next_conduction_band_of_its_spin_eV": 0.23, "hole_mass_mₑ": 11, "hole_masses_by_direction_mₑ": {"at 20° from the normal to the ab plane": 6.2, "along b": 13, "at 20° from a": 21}, "hole_density_of_states_mass_mₑ": 8.8, "effective_density_of_valence_states_at_300_K_per_cm3": 6.6e+20, "distance_to_the_next_valence_band_of_its_spin_eV": 0.0}, "structure": {"cell": {"a": 6.313, "b": 8.53, "c": 6.483, "beta": 89.64}, "sites": [["Sr", "2i", 0, 0.2607, 0], ["Pb", "1g", 0.5, 0, 0.5], ["Mn", "1h", 0.5, 0.5, 0.5], ["Cl", "2m", 0.2479, 0, 0.8639], ["Cl", "2n", 0.266, 0.5, 0.8247], ["Cl", "4o", 0.2704, 0.2766, 0.3579]], "relaxed_in": "r²SCAN+U+rVV10 (U = 1.7 eV on Mn)", "starting_structure": "a calculated one from the Alexandria database"}, "ground_state": {"method": "r²SCAN+U+rVV10", "program": "dft", "energy_above_hull_meV_per_atom": 75, "magnetic_order": "antiferromagnetic", "kind_of_order_is_decided_in_this_method": false}, "notes_on_the_results": {"notes": ["The magnetic cell is twice as large as the crystal's primitive cell. That folds the bands, so the next band can be the same one, brought from another wavevector.", "The remaining notes are on the crystal's structure and ground state.", "The magnetic order is undecided, since the lowest states are too close to rank with confidence.", "The gap depends on the order: in r²SCAN+U+rVV10 and on the same k-points, another state, with a net moment of 5.0 μB per formula unit, has a gap that is 0.11 eV narrower."], "on_the_method": {"known_error": "We have no test on magnets or on bands as narrow as its holes', whose masses depend strongly on the functional and the U, and whose real carriers often hop as small polarons."}}, "run_times": {"this_property": ["r²SCAN+U+rVV10 single point with band energies, 6 runs (24 atoms, 54 k-points, spin-polarised): from 29 s (bands at 1 k-point) to 4.6 min (bands at 320 k-points) on 16 vCPUs (Intel Xeon), summing to 12 min.", "BoltzTraP2, band interpolation and Boltzmann transport (24 atoms, 12 bands, 443 irreducible k-points): 5 s on 4 vCPUs (AMD EPYC).", "Together these used 3.2 vCPU-hours."]}}